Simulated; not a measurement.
{"formula": "K2Ti6O13", "space_group": "C2/m", "property": "relaxed structure and ground state", "method": {"name": "rVV10", "program": "VASP 6.6.1", "in_general": "The crystal is relaxed with density functional theory in VASP, a plane-wave PAW code, using rVV10, a nonlocal van der Waals functional, with spin. DFT starts from a learned potential's guess (PET-MAD or PET-OMat) where that lies near the starting structure, and from the starting structure too where the guess goes far. A few collinear magnetic orders are tried wherever a moment survives, and the relaxation keeps the starting symmetry unless such an order lowers it. All this is at 0 K, for perfectly ordered crystals, without zero-point energy, spin–orbit coupling or a Hubbard U. VASP gives the energies, forces and stresses, and our own optimiser moves the atoms and the cell, with the stress corrected for the finite cutoff."}, "structure": {"cell": {"a": 15.719, "b": 3.815, "c": 9.254, "beta": 99.77}, "sites": [["K", "4i", 0.4554, 0, 0.2487], ["Ti", "4i", 0.1147, 0, 0.0956], ["Ti", "4i", 0.1697, 0, 0.4374], ["Ti", "4i", 0.2308, 0, 0.775], ["O", "2a", 0, 0, 0], ["O", "4i", 0.0768, 0, 0.2907], ["O", "4i", 0.1327, 0, 0.6153], ["O", "4i", 0.1658, 0, 0.9148], ["O", "4i", 0.24, 0, 0.241], ["O", "4i", 0.2968, 0, 0.5717], ["O", "4i", 0.3578, 0, 0.8871]], "relaxed_in": "rVV10", "starting_structure": "a measured one from the Crystallography Open Database", "before_relaxation": {"space_group": "C2/m", "cell": {"a": 15.582, "b": 3.82, "c": 9.112, "beta": 99.76}, "sites": [["K", "4i", 0.454, 0, 0.2474], ["Ti", "4i", 0.1142, 0, 0.098], ["Ti", "4i", 0.1716, 0, 0.4386], ["Ti", "4i", 0.2325, 0, 0.7762], ["O", "2a", 0, 0, 0], ["O", "4i", 0.0764, 0, 0.291], ["O", "4i", 0.133, 0, 0.616], ["O", "4i", 0.1677, 0, 0.917], ["O", "4i", 0.237, 0, 0.237], ["O", "4i", 0.2964, 0, 0.572], ["O", "4i", 0.3591, 0, 0.891]]}}, "values": {"volume_Å3_per_atom": 13.02, "density_g_per_cm3": 3.48, "formation_energy_eV_per_atom": -3.131, "band_gap_eV": 2.79, "least_direct_gap_eV": 2.86, "magnetic_order": "none"}, "measured": ["Measured at an unlisted temperature: a = 15.582 Å, b = 3.820 Å, c = 9.112 Å and β = 99.76° (Cid-Dresdner and Buerger, Zeitschrift für Kristallographie 117, 411, 1962; COD 9008090). The relaxed volume is 2.3% larger. In the measured cell, the relaxed fractional coordinates put every atom within 0.06 Å of its measured place."], "notes_on_the_results": {"notes": ["Relaxed K₂Ti₆O₁₃: space group C2/m, 21 atoms in the primitive cell, 13.02 Å³ per atom, 3.48 g/cm³", "Neighbours: K has 8 O at 2.68 to 3.16 Å [3 more O at 3.38 to 3.44 Å]. Ti1, Ti2 and Ti3 have 6 O at 1.78 to 2.30 Å [TiO₆ octahedron, uneven bonds, angles 78 to 109°]. O1 has 2 Ti at 1.87 Å (180° apart) and 4 K at 3.16 Å. O2 and O3 have 2 Ti at 1.82 to 1.99 Å (110 to 111° apart) and 2 K at 2.68 to 2.78 Å. O4 has 2 Ti at 1.78 and 1.98 Å (169° apart) and 2 K at 2.93 Å. O5 and O6 have 4 Ti at 1.97 to 2.30 Å. O7 has 3 Ti (2 at 1.96 and 1 at 2.09 Å). The shortest Ti–Ti distance is 3.11 Å, K–Ti 3.47 Å and K–K 3.82 Å.", "Formation energy: −3.131 eV per atom, from bcc K (space group Im-3m), hcp Ti (space group P6_3/mmc) and O₂ molecules.", "Magnetism: no moments survive from a start with parallel spins.", "Band gap (rVV10): 2.79 eV, indirect, from the zone-boundary point k = (0.5, 0.5, −0.5) to Γ. The least direct gap is 2.86 eV, at the zone-boundary point k = (0.5, 0.5, 0). Here k is in the reciprocal axes of the conventional cell."]}, "run_times": {"this_calculation": ["VASP, rVV10 single point, 2 runs (21 atoms): 1.9 min (25 k-points, spin-polarised, light settings) and 3.7 min (80 k-points) on 32 vCPUs (Intel Xeon).", "The learned potential PET-OMat, finite-difference Hessian to precondition DFT's relaxation (21 atoms): 11 s on 4 vCPUs (Intel Xeon).", "VASP, rVV10 relaxation (21 atoms, 25 k-points, 4 steps): 3.7 min on 32 vCPUs (Intel Xeon).", "VASP, rVV10 single point with band energies (21 atoms, 36 k-points, bands at 143 k-points): 7.7 min on 32 vCPUs (AMD EPYC).", "Together these used 9.1 vCPU-hours."]}}